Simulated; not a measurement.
{"formula": "Na3AgO2", "space_group": "Ibam", "property": "point defect", "of": {"defect": "Sr on Ag's site"}, "method": {"name": "HSE06 supercell at one k-point, with the atoms held where r²SCAN left them after a search in PBEsol, and corrected for its size", "program": "VASP 6.6.1, with our DFT code for the band gap and the permittivities, and pydefect 0.10.1 for the correction"}, "notes": ["Charges from +1 to −1 were calculated, in a supercell of 60 atoms whose images lie 10.2 Å apart. There, at one mean-value k-point, away from Γ, VASP relaxed seven defect structures with PBEsol, and then, with r²SCAN, the best at each charge that the defect held. A relaxation stops, often at its first step in the second functional, once it is predicted to gain under 4 meV more in the first or 8 meV in the second, and that gain is counted. One that runs out of steps may have up to 50 meV left. The size correction (after Kumagai and Oba) uses a static permittivity of 6.8 to 7.1 by axis.", "Only the nearest neighbours are listed, so longer bonds may be left out.", "A shallow level's depth isn't the hybrid's own, since the model takes its mass and permittivity from the study in r²SCAN.", "The remaining notes are on the crystal's structure and ground state.", "r²SCAN puts Cu's and Ag's filled d levels too high, so such a compound's gap is typically 0.8 to 1.5 eV too narrow, and can close."], "caution": "Some of these results are doubtful; see the notes after them.", "structure": {"cell": {"a": 5.432, "b": 10.843, "c": 5.882}, "sites": [["Na", "4a", 0, 0, 0.25], ["Na", "8g", 0, 0.2604, 0.25], ["Ag", "4d", 0.5, 0, 0], ["O", "8j", 0.2258, 0.1353, 0]], "relaxed_in": "r²SCAN", "starting_structure": "a measured one from the Crystallography Open Database"}, "values": {"host_band_gap_eV": 2.28, "stable_charges": [1, 0], "transition_levels": [{"charges": "+1/0", "above_valence_band_eV": 2.08, "below_conduction_band_eV": 0.2, "kind": "shallow donor"}]}, "ground_state": {"method": "r²SCAN", "program": "our DFT code", "energy_above_hull_meV_per_atom": 0, "magnetic_order": "none"}, "notes_on_the_results": {"notes": ["VASP then ran HSE06 on two of the defect's structures and on the perfect cell, with the atoms held. Those are the states that were stable in r²SCAN or might become so, and the hybrid hasn't tested any other charge. The valence-band top is the perfect cell's highest level, moved by r²SCAN's step from its k-point to the true top, and the gap of 2.3 eV is HSE06's by our DFT code.", "As the Fermi level rises through the gap, the defect's charge goes from +1 to 0. (+1/0) is shallow: no deeper state of its electron was found, and a hydrogen-like model with a calculated band mass of 0.7 free-electron masses binds it by roughly 0.2 eV. No negative state was found to be stable in the gap.", "Counting from the valence-band top, the study from r²SCAN's energies, in the same gap, has (+1/0) shallow, about 0.2 eV from the conduction-band bottom by a hydrogen-like model.", "At a charge of +1, it has 4 O at 2.32 to 2.80 Å and 3 Na at 2.80 to 2.83 Å, where Ag had 2 O at 2.09 Å and 2 Na at 2.99 Å, and lies 1.0 Å off the site.", "In HSE06 some of the charge is in a band at a charge of 0, so that state is left out.", "At a charge of −1 the extra electrons spread widely from each of the search's usual starting structures that settled in PBEsol, whose conduction band lies too low. So two distorted starting structures were relaxed again at a k-point where that band lies 0.60 eV higher. None gave a settled structure with those electrons localised in the gap. A DX centre isn't ruled out.", "These further numbers aren't settled. A state at a charge of 0 isn't counted, since some of the charge is in a band. If it is counted, then by HSE06's own states, at +1 and 0, (+1/0) lies 0.13 eV inside the conduction band. The energy of so spread an electron depends on the cell. At its one k-point, the perfect crystal's lowest empty level lies 0.47 eV above the conduction-band bottom, and the electron gains up to 0.15 eV by exchange with itself.", "The remaining notes are on the crystal's structure and ground state.", "Learned potentials relaxed some other structures of this formula and put them higher, and DFT didn't calculate them, so one may still be lower."], "on_the_method": {"known_error": "Twenty donors' levels were 0.13 eV from measured ones on average, but the eight deeper than 0.1 eV were 0.3 off and the worst 1.2."}}, "run_times": {"this_property": ["Our DFT code, r²SCAN single point (12 atoms, 72 k-points): 8 s on 4 vCPUs (AMD EPYC).", "Our DFT code, HSE06 single point with band energies (12 atoms, 75 k-points, bands at 1 k-point): 37 s on 16 vCPUs (AMD EPYC).", "Our DFT code, r²SCAN single point with band energies (12 atoms, 135 k-points, bands at 4 k-points): 12 s on 4 vCPUs (AMD EPYC).", "Our DFT code, r²SCAN DFPT Γ-point phonons, permittivity and Born charges with their ground state (12 atoms, 96 k-points, further k-points of its own for the field's response): 38 s on 16 vCPUs (AMD EPYC).", "pydefect, finite-size charge corrections, 7 runs: 2 s each on 4 vCPUs, summing to 14 s.", "Its runs, timed or not, include those on the perfect crystal, and the semilocal search for the defect's structures."]}}